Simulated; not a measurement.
{"formula": "BaAgAmSe3", "space_group": "Cmcm", "property": "orbital make-up of the electronic states", "method": {"name": "r²SCAN+rVV10, with Löwdin's projections of the states", "program": "our DFT code", "known_error": "In our tests on 61 crystals, our DFT code and VASP agreed within 0.05 eV on a centre and 1 point on a share nine times in ten, but another choice of orbitals often changes a share by 10 to 60% of itself, and typically moves a centre by 0.1 eV, or by 0.3 for an early metal's d and 0.7 for a metal's p."}, "notes": ["Our DFT code projects the states on free atoms' orbitals, made orthogonal by Löwdin's method, and our own script averages over energy, so counts and shares are approximate.", "A shell's centre is the mean energy of the middle 80% of its filled states, over all its element's atoms, and its marks are the means around their 10% and 90% points. Its count includes its share of the bonds, so a formally empty shell has one too.", "Energies are from the Fermi level, and states are counted down to −12 eV, or −17 for Ba 5p, Am 6d and Se 4p. A shell may have gaps between its marks, so its centre is a mean and needn't be a level. Weight in a distant band can pull a mark far out, and the centre too.", "In reality the 5f states of Am are much changed by spin–orbit coupling and by correlation, which are left out, so their figures are only a rough guide.", "Densities of states are of both spins, and are converged to about 5%, except beside narrow peaks and in dips. Those at the Fermi level are averaged over about 0.1 eV, so beside a steep edge they take in its tail.", "The rest of the states lies in shells that aren't named, such as most elements' outer s, or in no orbital, as between the atoms. Most metals' empty p shells aren't projected on, so their neighbours' counts and shares take in part of that weight.", "The empty d shell of Ba is projected on for the shares, and not for the counts.", "The d shells of Ba and Am are wide enough to take in part of the neighbours' states, so their weight in the filled states and at the Fermi level can be too high.", "These states are calculated without spin–orbit coupling, which would split Ba 5p and Se 4p.", "The remaining notes are on the crystal's structure and ground state.", "Nearly all the compounds of Am from which the hull is built are copies of like elements' compounds, so a missing competing phase is likelier than usual.", "A partly filled 5f shell has several states in r²SCAN, and a calculation can end in one that is up to 0.1 eV per atom above the lowest, with another gap and another ranking of the magnetic orders. In our tests against measurement, r²SCAN bound trivalent americium too weakly, by about 0.8 eV for each Am atom, and tetravalent by 0.4. So it can make americium divalent where it really isn't.", "The ground state's moments on americium are the spins alone, without the orbital moments that spin–orbit coupling brings. In trivalent americium, the usual kind, the orbital moment cancels the spin, so americium may really have no moment.", "r²SCAN puts the filled 5f levels of americium too high and the empty ones too low, which can close a gap, and then makes its magnetic order unreliable.", "r²SCAN+rVV10 can give a metal moments that are too large, or that the real one lacks, and can choose the wrong order."], "structure": {"cell": {"a": 4.32, "b": 14.1, "c": 10.77}, "sites": [["Ag", "4c", 0, 0.4701, 0.25], ["Ba", "4c", 0, 0.7499, 0.25], ["Am", "4a", 0, 0, 0], ["Se", "4c", 0, 0.08, 0.25], ["Se", "8f", 0, 0.3616, 0.0523]], "relaxed_in": "r²SCAN+rVV10", "starting_structure": "a guess, made by putting other elements into another crystal's structure, with its cell estimated from like compounds, by learned potentials and a fit to DFT's volumes"}, "values": {"filled_shells": {"Ag 4d": {"electrons_per_atom": 9.8, "centre_eV": -4.25, "lower_mark_eV": -4.9, "upper_mark_eV": -2.1}, "Ba 5p": {"electrons_per_atom": 6.0, "centre_eV": -13.13, "lower_mark_eV": -13.7, "upper_mark_eV": -12.2}, "Am 6d": {"electrons_per_atom": 2.1, "centre_eV": null, "lower_mark_eV": null, "upper_mark_eV": -1.5}, "Am 5f": {"electrons_per_atom": 6.5, "centre_eV": -0.76, "lower_mark_eV": -1.6, "upper_mark_eV": -0.2}, "Se 4p": {"electrons_per_atom": 4.8, "centre_eV": -2.43, "lower_mark_eV": -4.5, "upper_mark_eV": -1.0}}, "states_at_the_fermi_level_per_eV_per_atom": 0.54, "mean_states_per_eV_per_atom_in_ranges_from_the_fermi_level": {"−1.5 to 0 eV": 1.12, "−0.3 to 0 eV": 0.68, "0 to 0.3 eV": 0.43, "0 to 1.5 eV": 0.11}, "shares_at_the_fermi_level_percent": {"Am 5f": 65, "Se 4p": 25, "Ba 5d": 3, "Ag 4d": 2, "Am 6d": 2, "the rest": 2}, "states_at_the_fermi_level_per_eV_per_atom_of_its_element": {"Ag 4d": 0.074, "Ba 5d": 0.087, "Am 6d": 0.061, "Am 5f": 2.13, "Se 4p": 0.28}}, "ground_state": {"method": "r²SCAN+rVV10", "program": "our DFT code", "energy_above_hull_meV_per_atom": 0, "magnetic_order": "ferromagnetic"}, "notes_on_the_results": {"notes": ["Part of Am 6d lies far down, among the s bands, which pull its lower mark down to −12.8 eV, and can pull its centre too, which comes out at −4.43 eV, so neither is given as a value.", "Within 1.5 eV of the Fermi level the density of states, per eV and atom and averaged over about 0.1 eV, is highest (2.17) at −0.65 eV. It stays above half of that from −1.03 to −0.53 eV. Unaveraged, it is under 0.002, as in a gap or a very light band, from about +0.68 to +1.43 eV."]}, "run_times": {"this_property": ["Our DFT code, r²SCAN+rVV10 single point with density of states, 2 runs (12 atoms, 324 k-points, 1,536-point k-mesh for the density of states, spin-polarised): 5.2 to 5.7 min each on 16 vCPUs (Intel Xeon).", "Of these, the runs added for the analysis of the shells (methods run: r²SCAN+rVV10) used 91 vCPU-minutes.", "Of these, the runs added for the analysis of the Fermi level (methods run: r²SCAN+rVV10) used 84 vCPU-minutes.", "A calculation may also rest on runs that weren't added for it."]}}